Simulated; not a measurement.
{"case": "In in place of Si at the interface of Sc₃Si₅(11-20) on Si(001)", "method": "The results below are calculated by density functional theory, and not measured. Each follows the name of its functional. The learned potential PET-MAD relaxed 259 starting structures. From its lowest, forms found in other regions and displacements of the best, r²SCAN in our DFT code (PAW, 500 eV, Gaussian smearing of 0.1 eV) relaxed 31 to 0.02 eV/Å on a shifted 3×2 k-mesh, and gave the listed sites' values on 6×4. The slab has a dipole correction. Its two ends are held, at the distance that PET-MAD's relaxation or else the clean cell gave, unless r²SCAN's stress across it was over 0.3 GPa and so reset that. HSE06, also in our DFT code, ran on the whole cell at r²SCAN's structures. Its value is its difference from r²SCAN on 3×2, added to r²SCAN's. Taking that on 2×1 instead moves the energies and shifts that are given by up to 0.05 eV. For 6 of HSE06's sites our DFT code warned that a state with a gap or unpaired electrons might lie lower, which wasn't pursued. Band edges are the bulk crystal's in the same functional, placed in the cell by the potential at its atoms. For the lower density, only each region's lowest site, and any undistorted rival of a distorted one, were relaxed again by r²SCAN in a wider cell, with spin where they had it and values on 3×3. The meshes leave a change of under about 0.03 eV between the densities unresolved. A site has spin only where a moment is given. Nothing has spin–orbit coupling.", "check_against_measurements": "This method failed its check against measurements: r²SCAN missed 14 segregation and partition energies at silicides and germanides by 0.46 eV (root mean square), against 0.28 eV for guessing zero, though nearly all of those rest on one study each and about half weren't at equilibrium. Its shifts at the lowest site missed 22 measured changes in the effective barrier, mostly at unknown densities of dopant, by 0.26 eV, against 0.29 eV for guessing no change, and had the right sign for only 11 of the 15 that were 0.1 eV or more. No measurement tested the segregation energy from the semiconductor's interior, which site is lowest, the barriers themselves, or any value in HSE06 or at the lower density.", "numerical_checks": "In 24 cases at contacts, r²SCAN single points in VASP came within 0.08 eV of our DFT code's for one segregation energy each and any shift, and a finer k-mesh moved those by up to 0.04 eV. A longer search found no lower site for that energy but for a form of Se in Si that only a dense sheet can take. A slab thinner by a fifth moved four dopants' energies at one contact by up to 0.07 eV from the semiconductor's interior and 0.13 eV from the metal's.", "limits": "This is one ordered interface at 0 K, with one dopant atom in each cell. It has no steps, dislocations, vacancies, clusters or second phases, which can dominate a real sample, and nothing tests whether so much of the dopant would dissolve.", "interface": "Calculated figures here are r²SCAN's, unless another method is named. Sc₃Si₅ (AlB₂ type with ordered vacancies, space group P-62m, with a = 6.30 and c = 3.89 Å before straining) is laid with its (11-20) face on Si(001), and its [0 0 0 1] direction along the semiconductor's [1 −1 0]. The semiconductor has r²SCAN's own lattice, and the contact is strained to fit it, by −0.9% along that direction and +5.8% across it. That leaves it under a mean tension of 2.7 GPa, which a relaxed film lacks. That stress lowers a dopant's energy inside the contact by about 0.08 eV for each 5 Å³ that it adds, and does the opposite for one that shrinks the crystal. This orientation was picked because it fits a small cell, and needn't be the one in which a real film grows. The Si ends in a plane of 6 Si, with 1 bond between those atoms. The next plane has 4 Si, and the one over it 6 Sc. The bonds from the semiconductor to the contact, up to 1.2 times the sum of the covalent radii, are 12 Si–Sc of 2.97 to 3.13 Å and 8 Si–Si of 2.37 to 2.38 Å. The slab has 29 Å of the semiconductor under 17 Å of the contact. The contact's far face is held on the strained crystal's sites, and is bare. Hydrogen closes every bond of the semiconductor's far face. The learned potential PET-MAD searched over where each crystal ends and how the two lie, with single atoms of Sc and Si added or removed, and r²SCAN relaxed 10 of its lowest structures. The lowest of those was taken. Short anneals with that potential then found no lower arrangement of the same atoms. The search may have missed a lower structure, and kept only abrupt ones, so any mixing or further reaction of the two crystals is left out. The structure wasn't compared with a measured one.", "definitions": "The segregation energy is that of the cell with In on the lowest site found at the interface, less that with it on the lowest found in one side's interior, both in place of Si. It is negative where the dopant prefers the interface, which reaches from about 3.6 Å under the boundary to 4.2 Å over it. The boundary is the height at which Si, below, meets Sc₃Si₅. The energies in sites count from that lowest site at the interface. Every cell is neutral and has one dopant, so in an interior too the dopants form a sheet. Its carriers can pass to the other side, 1 to 2 nm away, so that reference isn't a bulk crystal's at a set Fermi level. The shift is the doped cell's barrier for electrons less the clean cell's, from the electrostatic potential at the deep atoms of each side, so that it includes any band bending in the first 1 to 2 nm. The barrier for holes changes by as much the other way. A barrier lies between the Fermi level and a band edge of bulk Si, and is negative where the Fermi level is in that band. In was also tried in place of Sc or as an interstitial, with DFT only where the potential put that near the lowest. Sites that replace different atoms are compared at the chemical potentials that the crystals Si and Sc₃Si₅ set.", "warnings": ["Some of these results are doubtful; see the notes after them."], "dopant_density_in_1e14_per_cm2": 1.12, "segregation_energy_eV": {"from the interior of Si": {"r2SCAN": -0.98, "HSE06": -1.14}, "from the interior of Sc₃Si₅": {"r2SCAN": 0.13, "HSE06": 0.11}}, "electron_barrier_shift_eV": {"r2SCAN": 0.14, "HSE06": 0.21}, "lowest_site_at_the_interface": {"relaxed_in": "r2SCAN", "place": "the first atomic layer of Si", "sort": "in place of Si", "height_over_the_boundary_A": -0.8, "neighbours": "4 Si at 2.50 to 2.61 Å and 2 Sc at 3.08 to 3.16 Å", "replaces_atom": 133}, "partition_energy_eV": {"inside Sc₃Si₅ less inside Si": {"r2SCAN": -1.11, "HSE06": -1.25}}, "barriers_eV": {"r2SCAN": {"clean": {"for electrons": 0.06, "for holes": 0.71}, "doped": {"for electrons": 0.2, "for holes": 0.57}}, "HSE06": {"clean": {"for electrons": 0.14, "for holes": 1.01}, "doped": {"for electrons": 0.35, "for holes": 0.8}}}, "at_a_lower_density_in_r2SCAN": {"dopant_density_in_1e14_per_cm2": 0.56, "segregation_energy_eV": {"from the interior of Si": -0.95, "from the interior of Sc₃Si₅": 0.05}, "electron_barrier_shift_eV": 0.09, "neighbours_at_the_interface": "4 Si at 2.52 to 2.64 Å and 2 Sc at 3.07 to 3.13 Å"}, "over_all_sorts_of_site_in_r2SCAN": {"lowest_sort": {"at the interface": "as an interstitial", "inside Si": "in place of Si", "inside Sc₃Si₅": "in place of Si"}, "segregation_energy_eV": {"from the interior of Si": -1.0, "from the interior of Sc₃Si₅": 0.11}, "electron_barrier_shift_eV": 0.03}, "sites": [{"relaxed_in": "r2SCAN", "place": "the interior of Si", "sort": "in place of Si", "height_over_the_boundary_A": -14.3, "neighbours": "4 Si at 2.51 to 2.55 Å", "replaces_atom": 119, "counts_as_the_interface": false, "energy_eV": {"r2SCAN": 0.98, "HSE06": 1.14}, "raises_the_upper_ends_levels_against_the_lowers_by_eV": {"r2SCAN": -0.7}}, {"relaxed_in": "r2SCAN", "place": "the seventh atomic layer of Si", "sort": "in place of Si", "height_over_the_boundary_A": -8.8, "neighbours": "4 Si at 2.52 to 2.53 Å", "replaces_atom": 101, "counts_as_the_interface": false, "energy_eV": {"r2SCAN": 0.83}, "raises_the_upper_ends_levels_against_the_lowers_by_eV": {"r2SCAN": -0.68}}, {"relaxed_in": "r2SCAN", "place": "the third atomic layer of Si", "sort": "in place of Si", "height_over_the_boundary_A": -3.2, "neighbours": "4 Si at 2.52 to 2.55 Å", "replaces_atom": 145, "counts_as_the_interface": true, "energy_eV": {"r2SCAN": 0.34, "HSE06": 0.39}, "electron_barrier_shift_eV": {"r2SCAN": 0.39, "HSE06": 0.51}}, {"relaxed_in": "r2SCAN", "place": "the second atomic layer of Si", "sort": "in place of Si", "height_over_the_boundary_A": -1.8, "neighbours": "4 Si at 2.52 to 2.61 Å and 1 Sc at 3.41 Å", "replaces_atom": 128, "counts_as_the_interface": true, "energy_eV": {"r2SCAN": 0.04, "HSE06": 0.08}, "electron_barrier_shift_eV": {"r2SCAN": 0.22, "HSE06": 0.31}}, {"relaxed_in": "r2SCAN", "place": "the first atomic layer of Si", "sort": "in place of Si", "height_over_the_boundary_A": -0.8, "neighbours": "4 Si at 2.50 to 2.61 Å and 2 Sc at 3.08 to 3.16 Å", "replaces_atom": 133, "counts_as_the_interface": true, "energy_eV": {"r2SCAN": 0.0, "HSE06": 0.0}, "electron_barrier_shift_eV": {"r2SCAN": 0.14, "HSE06": 0.21}}, {"relaxed_in": "r2SCAN", "place": "the first atomic layer of Si", "sort": "in place of Si", "height_over_the_boundary_A": -0.8, "neighbours": "4 Si at 2.51 to 2.63 Å and 2 Sc at 3.09 to 3.11 Å", "replaces_atom": 133, "largest_move_of_another_atom_A": 0.9, "counts_as_the_interface": true, "energy_eV": {"r2SCAN": 0.07}, "electron_barrier_shift_eV": {"r2SCAN": 0.17}}, {"relaxed_in": "r2SCAN", "place": "the first atomic layer of Si", "sort": "in place of Si", "height_over_the_boundary_A": -0.4, "neighbours": "3 Si at 2.60 to 2.67 Å and 2 Sc at 3.05 Å", "replaces_atom": 129, "counts_as_the_interface": true, "energy_eV": {"r2SCAN": 0.04}, "electron_barrier_shift_eV": {"r2SCAN": 0.16}}, {"relaxed_in": "r2SCAN", "place": "the interface", "sort": "as an interstitial", "height_over_the_boundary_A": 0.2, "neighbours": "3 Si at 2.63 to 2.70 Å and 4 Sc at 3.15 to 3.18 Å", "largest_move_of_another_atom_A": 0.9, "counts_as_the_interface": true, "energy_eV": {"r2SCAN": -0.02, "HSE06": -0.04}, "electron_barrier_shift_eV": {"r2SCAN": 0.03, "HSE06": 0.06}}, {"relaxed_in": "r2SCAN", "place": "the interior of Sc₃Si₅", "sort": "in place of Si", "height_over_the_boundary_A": 8.2, "neighbours": "4 Si at 2.66 to 2.84 Å and 6 Sc at 2.98 to 3.30 Å", "replaces_atom": 214, "counts_as_the_interface": false, "energy_eV": {"r2SCAN": -0.13, "HSE06": -0.11}}], "change_in_an_electrons_potential_energy": {"about": "In r²SCAN, with the dopant on that lowest site: the median over the other atoms in slices of 4 Å, against the deep atoms of Si.", "height_over_the_boundary_A": [-29, -27, -22, -18, -14, -10, -6, -2, 2, 6, 10, 14, 17], "eV": [0.0, 0.0, 0.0, 0.0, 0.0, 0.0, -0.01, -0.01, -0.13, -0.14, -0.14, -0.14, -0.14]}, "structures": {"about": "Cartesian positions in Å, both relaxed in r²SCAN. The doped one has the lowest site at the interface, and began from PET-MAD's relaxed structure. Atoms count from 1.", "cell": [[7.6993, 0.0, 0.0], [0.0, 11.5489, 0.0], [0.0, 0.0, 61.4403]], "boundary_z": 37.01, "held_atoms": [1, 2, 9, 10, 17, 18, 25, 26, 33, 34, 41, 42, 49, 50, 51, 52, 53, 54, 55, 56, 57, 58, 59, 60, 203, 204, 205, 206, 207, 208, 231, 232, 233, 234, 235, 236], "clean": ["Si 1.612 9.623 7.817", "Si 1.960 11.547 9.103", "Si 3.880 7.698 10.462", "Si 3.843 9.622 11.823", "Si 5.769 5.773 13.184", "Si 5.771 7.698 14.546", "Si 7.696 3.849 15.907", "Si 7.696 5.773 17.268", "Si 1.611 1.923 7.817", "Si 1.960 3.848 9.103", "Si 3.880 11.547 10.463", "Si 3.843 1.923 11.823", "Si 5.768 9.623 13.184", "Si 5.771 11.548 14.545", "Si 7.696 7.698 15.907", "Si 7.696 9.623 17.268", "Si 1.612 5.772 7.815", "Si 1.960 7.697 9.101", "Si 3.880 3.848 10.462", "Si 3.844 5.773 11.822", "Si 5.768 1.924 13.184", "Si 5.771 3.849 14.545", "Si 7.696 11.548 15.907", "Si 7.696 1.924 17.268", "Si 5.461 9.623 7.817", "Si 5.809 11.547 9.104", "Si 0.031 7.698 10.462", "Si 7.694 9.623 11.823", "Si 1.919 5.773 13.184", "Si 1.922 7.698 14.546", "Si 3.846 3.849 15.907", "Si 3.847 5.773 17.270", "Si 5.461 1.923 7.818", "Si 5.810 3.848 9.103", "Si 0.031 11.548 10.463", "Si 7.693 1.924 11.823", "Si 1.919 9.623 13.184", "Si 1.922 11.548 14.546", "Si 3.846 7.698 15.908", "Si 3.847 9.623 17.269", "Si 5.461 5.773 7.819", "Si 5.810 7.699 9.102", "Si 0.031 3.848 10.463", "Si 7.693 5.774 11.823", "Si 1.919 1.924 13.184", "Si 1.922 3.849 14.545", "Si 3.846 11.548 15.908", "Si 3.847 1.924 17.270", "H 0.139 9.620 7.616", "H 2.179 9.625 6.444", "H 0.138 1.923 7.613", "H 2.178 1.923 6.444", "H 0.140 5.771 7.607", "H 2.183 5.771 6.444", "H 6.030 9.625 6.444", "H 3.989 9.624 7.611", "H 3.988 1.925 7.616", "H 6.027 1.922 6.444", "H 6.025 5.771 6.445", "H 3.988 5.775 7.619", "Si 1.921 1.924 18.631", "Si 1.921 3.849 19.993", "Si 3.847 11.548 21.353", "Si 3.847 1.924 22.714", "Si 5.771 9.623 24.077", "Si 5.768 11.547 25.440", "Si 7.697 7.697 26.792", "Si 7.697 9.624 28.146", "Si 1.915 5.775 29.522", "Si 1.898 7.696 30.891", "Si 3.847 3.857 32.232", "Si 1.921 5.773 18.631", "Si 1.922 7.698 19.992", "Si 3.847 3.849 21.352", "Si 3.847 5.773 22.714", "Si 5.769 1.923 24.079", "Si 5.769 3.849 25.440", "Si 7.697 0.002 26.793", "Si 7.697 1.924 28.158", "Si 1.897 9.624 29.532", "Si 1.901 0.002 30.892", "Si 3.847 7.711 32.206", "Si 1.921 9.623 18.631", "Si 1.921 11.548 19.992", "Si 3.847 7.698 21.353", "Si 3.847 9.624 22.714", "Si 5.769 5.774 24.079", "Si 5.767 7.700 25.440", "Si 7.697 3.848 26.797", "Si 7.697 5.775 28.154", "Si 1.920 1.922 29.522", "Si 1.921 3.849 30.879", "Si 3.847 11.531 32.213", "Si 5.772 1.924 18.631", "Si 5.773 3.849 19.993", "Si 7.697 11.548 21.355", "Si 7.697 1.923 22.720", "Si 1.924 9.623 24.077", "Si 1.926 11.547 25.440", "Si 3.847 7.705 26.812", "Si 3.847 9.624 28.191", "Si 5.779 5.775 29.522", "Si 5.795 7.696 30.891", "Si 7.696 3.840 32.241", "Si 5.772 5.773 18.631", "Si 5.772 7.698 19.992", "Si 7.697 3.849 21.358", "Si 7.697 5.775 22.720", "Si 1.926 1.923 24.079", "Si 1.925 3.849 25.440", "Si 3.847 11.541 26.810", "Si 3.847 1.920 28.165", "Si 5.797 9.624 29.532", "Si 5.793 0.002 30.892", "Si 7.696 7.661 32.301", "Si 5.772 9.623 18.631", "Si 5.772 11.548 19.992", "Si 7.697 7.698 21.355", "Si 7.697 9.623 22.717", "Si 1.925 5.774 24.079", "Si 1.927 7.700 25.440", "Si 3.847 3.849 26.807", "Si 3.847 5.777 28.168", "Si 5.774 1.922 29.522", "Si 5.773 3.849 30.879", "Si 7.696 0.042 32.299", "Si 3.846 5.809 33.565", "Si 5.703 2.028 34.978", "Si 5.066 3.852 36.390", "Si 7.696 0.201 37.576", "Si 3.847 9.616 33.587", "Si 5.723 5.667 34.976", "Si 5.811 7.656 36.257", "Si 3.846 1.902 33.548", "Si 5.766 9.623 34.952", "Si 5.719 0.039 36.260", "Si 7.696 7.516 37.722", "Si 7.696 5.704 33.667", "Si 1.990 2.028 34.978", "Si 2.627 3.852 36.390", "Si 3.846 0.170 37.734", "Si 7.696 9.631 33.609", "Si 1.970 5.667 34.976", "Si 1.881 7.657 36.257", "Si 7.696 1.983 33.689", "Si 1.927 9.623 34.952", "Si 1.974 0.039 36.260", "Si 3.846 7.515 37.580", "Sc 5.730 5.645 38.665", "Sc 5.792 2.062 38.659", "Sc 5.774 9.625 38.505", "Si 7.696 8.463 40.031", "Si 7.696 11.102 39.849", "Si 7.696 3.878 39.493", "Si 7.696 1.880 40.725", "Si 7.696 5.928 40.666", "Sc 5.781 0.092 41.779", "Sc 5.760 7.609 41.782", "Sc 5.772 3.851 41.670", "Si 7.696 2.369 43.061", "Si 7.696 5.395 43.002", "Si 7.696 9.623 42.428", "Si 7.696 7.673 43.831", "Si 7.696 0.046 43.830", "Sc 1.963 5.645 38.665", "Sc 1.901 2.062 38.659", "Sc 1.918 9.625 38.506", "Si 3.846 8.142 39.850", "Si 3.846 10.765 40.042", "Si 3.846 3.824 39.543", "Si 3.846 1.756 40.666", "Si 3.846 5.828 40.740", "Sc 1.912 0.092 41.779", "Sc 1.932 7.609 41.782", "Sc 1.921 3.851 41.670", "Si 3.846 2.286 42.998", "Si 3.846 5.348 43.068", "Si 3.846 9.626 42.438", "Si 3.846 7.661 43.840", "Si 3.846 0.022 43.839", "Sc 5.782 5.914 44.964", "Sc 5.764 1.788 44.961", "Sc 5.775 9.625 44.739", "Si 7.696 8.082 46.165", "Si 7.696 11.174 46.166", "Si 7.696 3.846 45.509", "Si 7.696 1.919 46.977", "Si 7.696 5.784 46.978", "Sc 5.770 0.152 48.126", "Sc 5.772 7.549 48.126", "Sc 5.769 3.851 47.872", "Si 7.696 2.297 49.312", "Si 7.696 5.402 49.315", "Si 7.696 9.626 48.685", "Si 7.696 7.701 50.164", "Si 7.696 -0.001 50.164", "Sc 5.771 5.949 51.251", "Sc 5.772 1.751 51.251", "Sc 5.772 9.624 51.050", "Si 7.696 8.220 52.550", "Si 7.696 11.029 52.549", "Si 7.696 3.850 51.865", "Si 7.696 1.890 53.252", "Si 7.696 5.809 53.252", "Sc 5.771 0.134 54.376", "Sc 5.771 7.565 54.376", "Sc 5.771 3.849 54.126", "Si 7.696 9.624 54.940", "Sc 1.911 5.914 44.963", "Sc 1.928 1.788 44.961", "Sc 1.917 9.625 44.739", "Si 3.846 8.094 46.174", "Si 3.846 11.153 46.172", "Si 3.846 3.856 45.514", "Si 3.846 1.911 46.975", "Si 3.846 5.789 46.975", "Sc 1.922 0.152 48.126", "Sc 1.920 7.549 48.126", "Sc 1.924 3.851 47.872", "Si 3.846 2.293 49.312", "Si 3.847 5.407 49.311", "Si 3.846 9.624 48.685", "Si 3.846 7.702 50.164", "Si 3.846 -0.002 50.165", "Sc 1.922 5.949 51.251", "Sc 1.921 1.751 51.251", "Sc 1.921 9.624 51.050", "Si 3.847 8.220 52.549", "Si 3.847 11.027 52.550", "Si 3.847 3.849 51.864", "Si 3.846 1.890 53.252", "Si 3.846 5.809 53.252", "Sc 1.922 0.134 54.376", "Sc 1.922 7.565 54.376", "Sc 1.922 3.849 54.126", "Si 3.846 9.624 54.940"], "doped": ["Si 1.612 9.623 7.704", "Si 1.960 11.547 8.989", "Si 3.880 7.696 10.350", "Si 3.843 9.620 11.712", "Si 5.768 5.769 13.075", "Si 5.770 7.694 14.438", "Si 7.695 3.842 15.800", "Si 7.695 5.766 17.164", "Si 1.611 1.923 7.704", "Si 1.960 3.848 8.989", "Si 3.880 11.545 10.351", "Si 3.843 1.921 11.712", "Si 5.768 9.619 13.075", "Si 5.770 11.543 14.437", "Si 7.695 7.692 15.801", "Si 7.695 9.617 17.163", "Si 1.612 5.772 7.702", "Si 1.960 7.697 8.988", "Si 3.880 3.846 10.351", "Si 3.844 5.771 11.712", "Si 5.768 1.920 13.074", "Si 5.771 3.844 14.437", "Si 7.695 11.542 15.800", "Si 7.695 1.917 17.164", "Si 5.461 9.623 7.703", "Si 5.809 11.547 8.990", "Si 0.031 7.696 10.350", "Si 7.693 9.620 11.713", "Si 1.919 5.770 13.075", "Si 1.921 7.694 14.438", "Si 3.846 3.842 15.801", "Si 3.846 5.766 17.165", "Si 5.461 1.923 7.705", "Si 5.810 3.848 8.990", "Si 0.031 11.545 10.351", "Si 7.693 1.921 11.712", "Si 1.919 9.619 13.075", "Si 1.921 11.543 14.438", "Si 3.846 7.692 15.802", "Si 3.846 9.617 17.164", "Si 5.461 5.773 7.705", "Si 5.810 7.699 8.989", "Si 0.031 3.847 10.351", "Si 7.693 5.771 11.712", "Si 1.919 1.920 13.075", "Si 1.921 3.844 14.438", "Si 3.846 11.542 15.801", "Si 3.846 1.918 17.165", "H 0.139 9.620 7.503", "H 2.179 9.625 6.331", "H 0.138 1.923 7.500", "H 2.178 1.923 6.331", "H 0.140 5.771 7.493", "H 2.183 5.771 6.330", "H 6.030 9.625 6.331", "H 3.989 9.624 7.497", "H 3.988 1.925 7.502", "H 6.027 1.922 6.331", "H 6.025 5.771 6.332", "H 3.988 5.775 7.506", "Si 1.920 1.916 18.527", "Si 1.919 3.840 19.891", "Si 3.845 11.539 21.253", "Si 3.845 1.913 22.617", "Si 5.769 9.609 23.974", "Si 5.767 11.528 25.340", "Si 7.692 7.684 26.698", "Si 7.692 9.604 28.060", "Si 1.913 5.766 29.432", "Si 1.897 7.675 30.825", "Si 3.821 3.839 32.133", "Si 1.920 5.764 18.527", "Si 1.920 7.690 19.887", "Si 3.845 3.838 21.253", "Si 3.844 5.764 22.613", "Si 5.767 1.911 23.983", "Si 5.768 3.843 25.337", "Si 7.691 -0.018 26.700", "Si 7.684 1.912 28.053", "Si 1.896 9.600 29.447", "Si 1.901 0.007 30.763", "Si 3.847 7.687 32.150", "Si 1.920 9.616 18.526", "Si 1.920 11.540 19.890", "Si 3.844 7.689 21.250", "Si 3.844 9.612 22.614", "Si 5.767 5.766 23.975", "Si 5.765 7.688 25.342", "Si 7.691 3.841 26.700", "Si 7.692 5.764 28.065", "Si 1.922 1.909 29.386", "Si 1.923 3.816 30.752", "Si 3.824 11.525 32.104", "Si 5.771 1.916 18.528", "Si 5.771 3.840 19.892", "Si 7.696 11.539 21.255", "Si 7.695 1.912 22.622", "Si 1.922 9.611 23.980", "Si 1.923 11.532 25.347", "Si 3.847 7.691 26.717", "Si 3.845 9.605 28.102", "Si 5.776 5.762 29.440", "Si 5.791 7.677 30.821", "Si 7.721 3.810 32.131", "Si 5.771 5.765 18.528", "Si 5.771 7.690 19.890", "Si 7.696 3.838 21.258", "Si 7.696 5.766 22.618", "Si 1.923 1.911 23.985", "Si 1.923 3.839 25.345", "Si 3.849 11.521 26.713", "Si 3.858 1.908 28.053", "Si 5.792 9.603 29.451", "Si 5.789 -0.013 30.804", "Si 7.691 7.639 32.239", "Si 5.771 9.616 18.527", "Si 5.771 11.540 19.891", "Si 7.697 7.688 21.252", "Si 7.697 9.611 22.616", "Si 1.923 5.764 23.981", "Si 1.924 7.688 25.346", "Si 3.850 3.843 26.706", "Si 3.847 5.766 28.078", "Si 5.770 1.911 29.434", "Si 5.770 3.836 30.800", "Si 7.717 0.044 32.181", "Si 3.823 5.767 33.499", "Si 5.689 2.022 34.892", "Si 5.048 3.782 36.339", "Si 7.696 0.206 37.480", "Si 3.826 9.624 33.494", "Si 5.726 5.470 34.829", "In 5.903 7.633 36.101", "Si 3.835 1.887 33.453", "Si 5.774 9.759 34.785", "Si 5.713 0.068 36.182", "Si 7.784 7.530 37.906", "Si 7.712 5.648 33.579", "Si 1.983 2.007 34.890", "Si 2.610 3.806 36.333", "Si 3.855 0.172 37.663", "Si 7.718 9.650 33.500", "Si 1.958 5.658 34.950", "Si 1.828 7.653 36.273", "Si 7.690 1.965 33.598", "Si 1.920 9.593 34.895", "Si 1.986 0.026 36.189", "Si 3.787 7.539 37.600", "Sc 5.706 5.664 38.564", "Sc 5.799 2.055 38.624", "Sc 5.766 9.594 38.471", "Si 7.719 8.698 40.153", "Si 7.694 11.229 39.752", "Si 7.693 3.895 39.461", "Si 7.696 1.926 40.728", "Si 7.698 5.988 40.599", "Sc 5.793 0.094 41.757", "Sc 5.771 7.621 41.764", "Sc 5.771 3.872 41.636", "Si 7.696 2.431 43.070", "Si 7.692 5.413 42.953", "Si 7.695 9.642 42.506", "Si 7.692 7.665 43.829", "Si 7.697 0.089 43.826", "Sc 1.986 5.635 38.603", "Sc 1.897 2.045 38.636", "Sc 1.925 9.628 38.492", "Si 3.819 8.147 39.862", "Si 3.852 10.814 39.997", "Si 3.850 3.833 39.508", "Si 3.853 1.769 40.642", "Si 3.848 5.836 40.714", "Sc 1.906 0.101 41.758", "Sc 1.929 7.607 41.805", "Sc 1.924 3.870 41.643", "Si 3.847 2.279 42.969", "Si 3.847 5.368 43.039", "Si 3.849 9.643 42.405", "Si 3.853 7.674 43.831", "Si 3.849 0.023 43.825", "Sc 5.784 5.910 44.950", "Sc 5.762 1.801 44.954", "Sc 5.781 9.636 44.744", "Si 7.696 8.072 46.158", "Si 7.698 11.198 46.157", "Si 7.697 3.848 45.493", "Si 7.697 1.932 46.972", "Si 7.697 5.781 46.969", "Sc 5.770 0.157 48.122", "Sc 5.772 7.550 48.121", "Sc 5.768 3.856 47.872", "Si 7.696 2.297 49.308", "Si 7.696 5.407 49.308", "Si 7.697 9.629 48.682", "Si 7.697 7.703 50.161", "Si 7.696 0.000 50.161", "Sc 5.772 5.950 51.248", "Sc 5.772 1.750 51.251", "Sc 5.772 9.626 51.048", "Si 7.696 8.218 52.547", "Si 7.696 11.032 52.546", "Si 7.696 3.851 51.865", "Si 7.696 1.890 53.252", "Si 7.696 5.809 53.252", "Sc 5.771 0.134 54.376", "Sc 5.771 7.565 54.376", "Sc 5.771 3.849 54.126", "Si 7.696 9.624 54.940", "Sc 1.909 5.910 44.950", "Sc 1.933 1.801 44.951", "Sc 1.913 9.636 44.742", "Si 3.848 8.094 46.168", "Si 3.846 11.165 46.162", "Si 3.847 3.861 45.519", "Si 3.847 1.915 46.974", "Si 3.847 5.793 46.970", "Sc 1.924 0.158 48.123", "Sc 1.921 7.551 48.120", "Sc 1.926 3.855 47.872", "Si 3.847 2.294 49.311", "Si 3.847 5.415 49.305", "Si 3.846 9.627 48.679", "Si 3.847 7.706 50.159", "Si 3.847 -0.001 50.162", "Sc 1.922 5.950 51.249", "Sc 1.921 1.751 51.250", "Sc 1.922 9.626 51.047", "Si 3.847 8.216 52.545", "Si 3.846 11.031 52.547", "Si 3.847 3.848 51.864", "Si 3.847 1.890 53.252", "Si 3.847 5.809 53.252", "Sc 1.922 0.134 54.376", "Sc 1.922 7.565 54.376", "Sc 1.922 3.849 54.126", "Si 3.847 9.624 54.940"]}, "notes_on_the_results": {"warnings": ["In r²SCAN a site about halfway to the interior of Si differs from the like site there by −0.15 eV, so that reference depends on its depth or its neighbours.", "In r²SCAN In lies lower inside Sc₃Si₅ than on any site that was found at the interface."]}, "run_times": ["r²SCAN relaxation in our DFT code, 37 runs (236 to 237 atoms): 274 to 726 s each on 16 vCPUs (AMD EPYC).", "search of the dopant's sites with the learned potential PET-MAD (236 atoms): 1,303 s on 16 vCPUs (AMD EPYC).", "r²SCAN single point in our DFT code, 18 runs (2 to 237 atoms): 3 to 722 s each on 16 vCPUs (AMD EPYC).", "r²SCAN single point in our DFT code, 14 runs (236 to 472 atoms): 190 to 658 s each on 32 vCPUs (AMD EPYC).", "run in our DFT code that needed a larger machine, 2 runs (236 atoms): 369 to 605 s each on 16 vCPUs (AMD EPYC).", "HSE06 single point in our DFT code, 13 runs (236 to 237 atoms): 80 to 422 s each on 32 vCPUs (AMD EPYC).", "HSE06 single point in our DFT code, 2 runs (2 to 236 atoms): 7 to 242 s each on 16 vCPUs (AMD EPYC).", "r²SCAN relaxation in our DFT code, 5 runs (472 atoms): 457 to 1,255 s each on 32 vCPUs (AMD EPYC).", "run in our DFT code that needed a larger machine (472 atoms): 706 s on 32 vCPUs (AMD EPYC).", "r²SCAN single point in our DFT code (472 atoms): 963 s on 60 vCPUs (Intel Xeon).", "r²SCAN band edges of a bulk crystal in our DFT code, 2 runs (2 atoms): 5 s each on 16 vCPUs (AMD EPYC).", "HSE06 band edges of a bulk crystal in our DFT code (2 atoms): 7 s on 16 vCPUs (AMD EPYC)."]}